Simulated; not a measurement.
{"formula": "Ag2CrCl6", "space_group": "P-1", "property": "Bader charges", "method": {"name": "r²SCAN+U+rVV10 (U = 1 eV on Cr), with Bader's analysis of the density", "program": "our DFT code", "known_error": "In our tests on over 100 crystals, our DFT code's and VASP's mean charges of an element differed by 0.01 e in the median, and by about 0.3 e at most, in perchlorates, where our DFT code's match a calculation with all the electrons."}, "notes": ["A Bader charge is not an oxidation state: in a salt it's usually smaller, and in an alloy it also counts how the atoms share the space.", "Our own script averages the atoms' charges, and gives any maximum of the density on a bond between two like atoms of a non-metal or metalloid to those atoms.", "Electrons between the atoms, as in an electride, count as an atom's unless the density has a maximum there.", "The remaining notes are on the crystal's structure and ground state.", "r²SCAN+U+rVV10 can choose the wrong magnetic order, or give one to a crystal that really has none."], "caution": "The crystal's structure or ground state is in some doubt; see the notes after the results.", "structure": {"cell": {"a": 6.349, "b": 6.376, "c": 6.72, "alpha": 117.79, "beta": 91.53, "gamma": 116.81}, "sites": [["Ag", "2i", 0.325, 0.6614, 0.9903], ["Cr", "1a", 0, 0, 0], ["Cl", "2i", 0.106, 0.8832, 0.2541], ["Cl", "2i", 0.2086, 0.8282, 0.7497], ["Cl", "2i", 0.3689, 0.4486, 0.2265]], "relaxed_in": "r²SCAN+U+rVV10 (U = 1 eV on Cr)", "starting_structure": "a calculated one, made by putting other elements into a structure from the Materials Project or the Crystallography Open Database and relaxing it with the learned potential PET-OMat"}, "values": {"mean_charges_e": {"Ag": 0.74, "Cr": 1.66, "Cl": -0.52}, "mean_basin_volumes_Å3": {"Ag": 18.0, "Cr": 9.0, "Cl": 26.6}}, "ground_state": {"method": "r²SCAN+U+rVV10", "program": "our DFT code", "energy_above_hull_meV_per_atom": 34, "magnetic_order": "antiferromagnetic", "kind_of_order_is_decided_in_this_method": false}, "notes_on_the_results": {"notes": ["The remaining notes are on the crystal's structure and ground state.", "The crystal's relaxation began in space group R-3 with 9 atoms in the primitive cell, and didn't keep that symmetry.", "The magnetic order is undecided, since the lowest states are too close to rank with confidence.", "Against the structure on which the magnetic orders were first compared, the lowest one's relaxation strains the crystal by up to 4.2% and shifts atoms by up to 0.11 Å.", "The crystal comes out as a metal with its U, which suits insulators: a U favours moments, and an order of charges or orbitals that would open a gap can be missed."]}, "run_times": {"this_property": ["Our DFT code, r²SCAN+U+rVV10 single point with Bader charges (18 atoms, 256 k-points, spin-polarised): 65 s on 16 vCPUs (AMD EPYC)."]}}